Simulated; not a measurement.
{"title": "A matched pair for the selective deposition of Ru: Ru(chd)(CO)₃, with Hacac as the inhibitor, on TiN(100) and on Si₃N₄", "precursor": "Ru(chd)(CO)₃ [tricarbonyl(1,3-cyclohexadiene)ruthenium]", "inhibitor": "Hacac [acetylacetone (enol)]", "co-reactant": "H₂ [hydrogen]", "series": ["Selective deposition: each precursor, after Hacac [acetylacetone (enol)], on two surfaces. The first is bare TiN(100), and the second is amorphous Si₃N₄ with 4.3 NH₂ and 4.3 NH per nm²", "Selective deposition: Ru(chd)(CO)₃ [tricarbonyl(1,3-cyclohexadiene)ruthenium], after each inhibitor, on two surfaces. The first is bare TiN(100), and the second is amorphous Si₃N₄ with 4.3 NH₂ and 4.3 NH per nm²"], "method": "Plane-wave PAW DFT, on periodic slabs. Learned potentials quenched any glass and proposed the poses and paths, and r²SCAN+rVV10 refined the lowest, so it gives the structures, bond lengths and charges. The other functionals' energies are single points on those structures, with hybrids only where the slab has a gap. A lower pose or path may exist, and only a few sorts of first reaction were searched. On a layer those were up to three sorts at what is left of the surface, and one attack on the inhibitor.", "known_errors": "Such calculations failed our test of whether they predict a measured selectivity. A kinetic rule, which we fixed beforehand, turned their energies into a call of growth on one surface, on the other, or with no selectivity. It was right for 22 of 50 published cases (44%), where always saying “no selectivity” is right for 25. Of the 25 selective cases it got 6 and had 3 backwards, and it called 9 of the other 25 selective. Where all the functionals agreed it was right for 19 of 38. On 24 further cases it got 11, as does that same guess. This tests the slabs, the energies and that rule together, and says nothing of any one energy's accuracy. The simpler comparisons of rates that are given here weren't tested themselves, and neither they nor the methods' agreement should be read as a forecast of whether or where a film grows. Each surface is one small, ideal patch, which is taken to stay as it is. A rate is that of the most reactive site that was found, however scarce, so a face with few such sites can seem as reactive as one with many. Steps, grain boundaries, dirt, later reactions, the precursor's decomposition in the gas and the growth of nuclei are left out, so a ratio of first steps' rates isn't a film's selectivity. This method's transition states missed our check against measurements: r²SCAN+rVV10 put 18 of 19, mostly of small molecules on silicon and metals, lower against the gas than experiments do, and was off by 0.38 eV on average (76% of their mean size, or 3.7 decades in a rate at 250 °C), and rev-vdW-DF2 by 0.30 eV (59%). A second check judged r²SCAN+rVV10's mean errors by pass marks that we fixed beforehand. Its measurements are mostly of small molecules, and its desorptions mostly of weakly bound ones, near 200 K. The 55 free-energy barriers to desorption from metals were 22% off, mostly too high, which passes, but is no better than guessing one value for all (rev-vdW-DF2 was 30% off, mostly too low, and misses). Without Au and Ag r²SCAN+rVV10's error is 32%, which would miss. The 31 on bare oxides and graphite were 18% off, which passes (rev-vdW-DF2 was 29% off, and misses). The 20 prefactors of desorption were 1.5 decades off, mostly too high, which only just passes, but is no better than guessing one value for all. The 16 free-energy barriers to a first reaction on metals were 26% off, mostly too low, which misses (rev-vdW-DF2 was 26% off, mostly too low, and misses). The 14 free-energy barriers to a layer's decomposition on metals were 51% off, mostly too high, which misses, and is no better than guessing one value for all (rev-vdW-DF2 was 50% off, and misses). The worst was four times too high, in a perfect layer that left its fragments no free site, and 3 more layers gave no value. The 10 chances that a precursor reacts at a collision were 4.2 decades off, too high in 8, which misses, and is no better than guessing one value for all (rev-vdW-DF2 was 4.0 decades off, too high in 8, and misses). About half of those references are our estimates from the dose that saturates a face, whereas the calculation is for its best site. The 12 chances that H₂ or CH₄ reacts at a collision with a metal were 1.6 decades off, too high in 12, which passes (rev-vdW-DF2 was 1.0 decades off, too high in 10, and passes). The 43 full layers' densities were 27% off, which misses. On metals the outcome was right for 42 of 43 molecules that react on heating, and 18 of 27 that leave whole, which misses. Another 5 of its slowest cases hadn't ended. No rate was checked for a precursor of Mo, Ru or Hf, on a native oxide, or for any precursor on a layer. The Si₃N₄ slab isn't in its lowest form. The values here count from the slab as it was prepared, unless they say otherwise.", "definitions": "Energies are electronic ones, in eV, with no zero-point term. A binding energy, a top and a reaction energy count from the surface and the molecule apart, and are negative where they lie lower. A reaction's top is its highest saddle, or what stands in for one, and its products may lie higher still. Its barrier is that top above the whole molecule's bound state, as it's given. No barrier was searched between that state and the gas or a path's start, so the desorption barrier is taken as the binding's size. A reaction's values are those of the site where its path was followed, and its product may lie lower at another. A table of the fastest reaction's rates takes each method's own fastest at each temperature. But on a layer each reaction's way in from the gas was followed too, and gives the top where it's the harder step. A layer's loss counts from the intact layer, with any co-reactant apart. It's that of one of the better-held molecules, so a weaker one may go sooner, and the last ones later. A method that has no value for it is given r²SCAN+rVV10's in the fates. Those and the uptakes are a freshly dosed layer's, before any co-reactant. A star marks what is bound to the surface, and ·H a molecule or ligand that has taken up a hydrogen.", "rates": {"about": "Rates are by transition-state theory, from each named method's energies on r²SCAN+rVV10's structures, with a value for each temperature. The spread is the range of the methods' logarithms. rev-vdW-DF2 and optB88-vdW are close kin, so their agreement shows little. Gases are ideal, with their translation, rigid rotation, symmetry number and spin. Calculated vibrations are r²SCAN+rVV10's harmonic ones, of the whole molecule and of the surface's light atoms that it engages. A small imaginary one counts as real, and any under 50 cm⁻¹ is raised to that. Estimated vibrations come from a rule of ours, which turns a gas's rigid motions into soft vibrations and is fitted to calculated ones, so their prefactors are only typical ones. On 919 calculated states, most of them outside that fit, it misses the free energy's thermal part by 12% on average (about 13-fold in a rate at 280 °C), and by far more with bulky ligands, so it's shifted to match a like calculated state where there is one. For a bulky precursor that is bonded or reacting on an insulator's layer, that shift instead comes from fits of ours to how tightly its structure is held, made on about 4,000 calculated states. With each face left out in turn, they miss those states' thermal part by 5% on average (about threefold in a rate at 250 °C). They're less sure in the most crowded states, and at a top that is no saddle. On a conductor's layer the same fits are used, and are less sure, since they were made on insulators. They're corrected there by half of their mean miss on the clean face, for that precursor or else for others. Every site is taken to cover 0.2 nm², to match the calculated one, to ignore its neighbours and to trap each molecule that strikes it while it's empty. Desorption follows from that by detailed balance. “At once” marks a constant over kT/h, about 10¹³ s⁻¹, where this theory fails and no spread is given. A reaction's rate is how fast an unreacted site is converted for good, if that were its only reaction. A product can fall back until its by-product leaves, or until a further step uses it up, which is assumed to take a second. Only the time that a site spends unreacted is counted, so a rate can exceed that step's. A layer's group that leaves as a molecule counts as lost only once it's in the gas. An H atom that splits off an arriving molecule on a metal is assumed not to return. The rate includes the wait for a molecule, so it can't exceed the collisions, and methods that all reach that limit may still differ on the barrier. Tunnelling, other conformers and a weakly bound molecule's free gliding are left out, so the spread isn't the whole error. These are single steps on an ideal face, and not rates of growth.", "celsius": [150, 250, 350], "pressures_Pa": {"precursor": 10, "inhibitor": 100, "co-reactant": 100}}, "surfaces": {"TiN(100)": {"is": "bare TiN(100)", "work_function_eV": {"r²SCAN+rVV10": 2.79}}, "Si₃N₄": {"is": "amorphous Si₃N₄ with 4.3 NH₂ and 4.3 NH per nm²", "note": "This is one patch of 1.2 nm² of one glass, whose sites differ from each other and from other patches'. Its top has tetrahedra that share an edge, which may be unusually reactive.", "slab's_band_edges_from_the_vacuum_eV": {"r²SCAN+rVV10": {"highest_filled": -4.53, "lowest_empty": -0.76}, "HSE06-D3(BJ)": {"highest_filled": -5.15, "lowest_empty": -0.75}}}}, "precursor_on_the_clean_surfaces": {"Si₃N₄": {"cell": "1.16 nm², 105 atoms before the gas, 1×1 k-points and 540 eV", "whole_molecule": {"held_by": "no bond or hydrogen bond, going by distances", "shortest_distances_Å": {"its H to the face's Si": 2.97}, "bader_charge_of_the_bound_molecule_e": -0.03, "binding_energy_eV": {"r²SCAN+rVV10": -0.8, "rev-vdW-DF2": -0.69, "optB88-vdW": -0.92, "HSE06-D3(BJ)": -0.9, "ωB97M-V": -0.86, "spread": "0.23 eV (29%)"}, "vibrations": "calculated", "desorption": {"log10_prefactor_per_second_at_250_C": 17.8, "log10_rate_constant_per_second": {"r²SCAN+rVV10": [9.5, 11.1, 12.2], "rev-vdW-DF2": [10.8, 12.2, 13.0], "optB88-vdW": [8.1, 10.0, 11.2], "HSE06-D3(BJ)": [8.3, 10.1, 11.3], "ωB97M-V": [8.7, 10.5, 11.6], "spread": [2.7, 2.2, 1.8]}}}, "fastest_reaction_by_r²SCAN+rVV10_at_250_C": {"equation": "Ru(chd)(CO)₃ → Ru(chd)(CO)₂* + CO", "sort": "loss of its CO to the gas", "lengths_at_its_top_Å": {"Ru–C, parting": 2.69, "Ru–N, forming": 2.78}, "reaction_energy_with_the_by_product_in_the_gas_eV": {"r²SCAN+rVV10": 0.45, "rev-vdW-DF2": 0.5, "optB88-vdW": 0.3, "HSE06-D3(BJ)": 0.29, "ωB97M-V": 0.18, "spread": "0.32 eV (71%)"}, "desorption_barrier_of_the_by_product_eV": {"r²SCAN+rVV10": 0.2, "rev-vdW-DF2": 0.19, "optB88-vdW": 0.23, "HSE06-D3(BJ)": 0.21, "ωB97M-V": 0.19, "spread": "0.04 eV (20%)"}, "vibrations": "calculated", "log10_prefactor_per_second_at_250_C": 13.2}, "other_reactions": [{"equation": "Ru(chd)(CO)₃ → RuC₉H₈O₃(NH₂)*, with what it took from the face in brackets"}, {"equation": "N–H* + Ru(chd)(CO)₃ → N–Ru(CO)₃(chd·H)*", "notes_on_the_results": {"doubts": ["At 250 °C its product mostly falls back.", "A path with a saddle 1.22 eV lower was passed over, for its poorer product or its other stages."]}}]}}, "inhibitor_on_the_clean_surfaces": {"TiN(100)": {"cell": "1.16 nm², 104 atoms before the gas, 3×3 k-points and 540 eV", "whole_molecule": {"held_by": "2 bonds between its O and the face's Ti and 1 bond between its C and the face's Ti", "shortest_distances_Å": {"its O to the face's Ti": 1.99, "its C to the face's Ti": 2.27}, "its_most_stretched_bond": "C–O, by 14%", "bader_charge_of_the_bound_molecule_e": -1.17, "binding_energy_eV": {"r²SCAN+rVV10": -2.19, "rev-vdW-DF2": -1.7, "optB88-vdW": -1.95, "spread": "0.49 eV (22%)"}, "vibrations": "calculated", "desorption": {"log10_prefactor_per_second_at_250_C": 19.9, "log10_rate_constant_per_second": {"r²SCAN+rVV10": [-0.6, 2.7], "rev-vdW-DF2": [0.3, 4.1, 6.6], "optB88-vdW": [-2.6, 1.8, 4.7]}}}, "fastest_reaction_by_r²SCAN+rVV10_at_250_C": {"equation": "Hacac → acac* + H*, by O–H scission, with the H going to the face's N", "doubts": ["Some of these results are doubtful; see the notes after them."], "sort": "scission of its O–H bond at the face's N", "lengths_at_its_top_Å": {"O–H, parting": 1.14, "H–N, forming": 1.37}, "bader_charge_of_the_gas's_atoms_at_its_end_e": -0.5, "vibrations": "calculated", "log10_prefactor_per_second_at_250_C": 14.4, "notes_on_the_results": {"doubts": ["By r²SCAN+rVV10 at 250 °C its H could return within a second, so its rate holds only if that H is carried off."]}}, "other_reactions": [{"equation": "Hacac → C₅H₇O₂* + H*, by C–H scission, with the H going to the face's N", "notes_on_the_results": {"doubts": ["At 250 °C its product mostly falls back."]}}]}, "Si₃N₄": {"cell": "1.16 nm², 105 atoms before the gas, 1×1 k-points and 540 eV", "whole_molecule": {"held_by": "2 hydrogen bonds between its O and the face's H", "shortest_distances_Å": {"its O to the face's H": 2.11}, "bader_charge_of_the_bound_molecule_e": 0.0, "binding_energy_eV": {"r²SCAN+rVV10": -0.72, "rev-vdW-DF2": -0.67, "optB88-vdW": -0.85, "HSE06-D3(BJ)": -0.76, "ωB97M-V": -0.76, "spread": "0.18 eV (25%)"}, "vibrations": "calculated", "desorption": {"log10_prefactor_per_second_at_250_C": 17.4, "log10_rate_constant_per_second": {"r²SCAN+rVV10": [10.2, 11.6, 12.5], "rev-vdW-DF2": [10.8, 12.0, 12.9], "optB88-vdW": [8.6, 10.3, 11.4], "HSE06-D3(BJ)": [9.7, 11.2, 12.2], "ωB97M-V": [9.6, 11.1, 12.1], "spread": [2.2, 1.7, 1.5]}}}, "fastest_reaction_by_r²SCAN+rVV10_at_250_C": {"equation": "NH₂* + Hacac → acac* + NH₃ (one of its paths)", "doubts": ["Its top is the highest structure on the lowest way through all that DFT's search calculated, and may be no true saddle.", "Some of these results are doubtful; see the notes after them."], "sort": "condensation of its O–H with the face's N–H group", "lengths_at_its_top_Å": {"O–H, parting": 1.83, "H–N, forming": 1.02, "Si–O, forming": 1.73}, "reaction_energy_with_the_by_product_in_the_gas_eV": {"r²SCAN+rVV10": -0.43, "rev-vdW-DF2": -0.37, "optB88-vdW": -0.56, "HSE06-D3(BJ)": -0.5, "ωB97M-V": -0.58, "spread": "0.21 eV (49%)"}, "vibrations": "calculated", "log10_prefactor_per_second_at_250_C": 11.9, "notes_on_the_results": {"doubts": ["An approximate top stands in for its transition state, so its rate is rough."]}}, "other_reactions": [{"equation": "Hacac → acac* + H*, by O–H scission, opening one of the face's Si–N bonds", "notes_on_the_results": {"doubts": ["At 250 °C its product mostly falls back."]}}, {"equation": "NH₂* + Hacac → acac* + NH₃ (one of its paths)", "r²SCAN+rVV10": {"reaction_energy_with_the_by_product_in_the_gas_eV": -0.04, "the_same_with_the_product_settled_to_a_lower_form_which_the_rates_do_not_use_eV": -0.2}}]}}, "inhibitor_layers": {"TiN(100)": {"form": "a layer of C₅H₇O₂ from Hacac, held by O–Ti bonds (Hacac → C₅H₇O₂* + ½ H₂)", "doubts": ["Some of these results are doubtful; see the notes after them."], "molecules_in_the_cell": 6, "molecules_per_nm2": 3.4, "height_Å": 5.0, "bonds_to_the_face": {"O–Ti": {"for_each_molecule": 2.0, "mean_Å": 1.98}}, "share_of_the_face_hidden_from_above": 0.95, "widest_opening_from_above_Å": 0.7, "widest_opening_with_one_missing_Å": 2.2, "energy_of_adding_the_first_eV": {"r²SCAN+rVV10": -2.22, "rev-vdW-DF2": -1.87, "optB88-vdW": -2.12, "spread": "0.35 eV (16%)"}, "loss_by_H₂": {"equation": "C₅H₇O₂* + H₂ → Hacac + H*", "note": "In r²SCAN+rVV10 its top is crossed far faster than this, and the rate is set by the escape of what leaves.", "reaction_energy_with_the_by_product_adsorbed_eV": {"r²SCAN+rVV10": 0.97, "rev-vdW-DF2": 1.17, "optB88-vdW": 1.17, "spread": "0.20 eV (21%)"}, "reaction_energy_with_the_by_product_in_the_gas_eV": {"r²SCAN+rVV10": 2.23, "rev-vdW-DF2": 1.91, "optB88-vdW": 2.25, "spread": "0.34 eV (15%)"}, "vibrations": "calculated", "log10_rate_per_molecule_per_second": {"r²SCAN+rVV10": [-16.7, -11.6, -8.1], "rev-vdW-DF2": [-12.9, -9.2, -7.2], "optB88-vdW": [-16.9, -11.8, -8.3], "spread": [4.0, 2.6, 1.1]}}, "notes_on_the_results": {"doubts": ["The program warned of the cell with 3 molecules (density in vacuum).", "The program warned of the cell with 4 molecules (density in vacuum).", "The program warned of the cell with 5 molecules (density in vacuum).", "The program warned of the cell with 7 molecules (density in vacuum).", "The program warned of the layer with a hole (density in vacuum)."]}}, "Si₃N₄": {"form": "a layer of C₅H₇O₂ from Hacac, held by O–Si bonds, in place of some of the face's NH₂ (Hacac + NH₂* → C₅H₇O₂* + NH₃)", "molecules_in_the_cell": 4, "molecules_per_nm2": 3.4, "height_Å": 4.0, "bonds_to_the_face": {"O–Si": {"for_each_molecule": 1.0, "mean_Å": 1.68}}, "hydrogen_bonds": {"the face's N–H to its O": {"for_each_molecule": 1.0, "mean_Å": 2.02}}, "share_of_the_face_hidden_from_above": 0.93, "widest_opening_from_above_Å": 1.2, "widest_opening_with_one_missing_Å": 3.9, "face's_protons_left_in_the_cell": {"N–H": 7}, "energy_of_adding_the_first_eV": {"r²SCAN+rVV10": -0.43, "rev-vdW-DF2": -0.37, "optB88-vdW": -0.56, "HSE06-D3(BJ)": -0.5, "ωB97M-V": -0.58, "spread": "0.21 eV (49%)"}, "notes_on_the_results": {"doubts": ["By r²SCAN+rVV10 this form wouldn't be taken up in 100 s at 100 Pa and then stay for a second, between 100 and 300 °C, so the layer may not form."]}}}, "precursor_on_a_full_layer": {"TiN(100)": {"cell": "1.78 nm², with 244 atoms in the slab and its layer, 2×2 k-points and a cutoff of 540 eV", "not_searched": ["The clean face's reaction Ru(chd)(CO)₃ → C₉H₇O₃Ru* + H*, by C–H scission, with the H going to the face's N wasn't searched here.", "The clean face's reaction Ru(chd)(CO)₃ → RuC₉H₈O₃*, with new covalent bonds wasn't searched here."], "whole_molecule": {"held_by": "no bond or hydrogen bond, going by distances", "shortest_distances_Å": {"its H to an inhibitor's H": 2.09}, "height_of_its_Ru_above_the_undisturbed_layer's_highest_heavy_atom_Å": 3.4, "bader_charge_of_the_bound_molecule_e": -0.02, "binding_energy_eV": {"r²SCAN+rVV10": -0.55, "rev-vdW-DF2": -0.45, "optB88-vdW": -0.68, "spread": "0.23 eV (42%)"}, "vibrations": "estimated", "desorption": {"log10_rate_constant_per_second": {"r²SCAN+rVV10": [12.8, "at once", "at once"], "rev-vdW-DF2": ["at once", "at once", "at once"], "optB88-vdW": [11.3, 12.6, "at once"]}}}}, "Si₃N₄": "It isn't given here, since this layer isn't shown to stay at any of these temperatures, by any of the methods."}, "precursor_on_a_layer_with_one_molecule_missing": {"TiN(100)": {"cell": "1.78 nm², with 230 atoms in the slab and its layer, 2×2 k-points and a cutoff of 540 eV", "not_searched": ["The clean face's reaction Ru(chd)(CO)₃ → C₉H₇O₃Ru* + H*, by C–H scission, with the H going to the face's N wasn't searched here.", "The clean face's reaction Ru(chd)(CO)₃ → RuC₉H₈O₃*, with new covalent bonds wasn't searched here.", "The products of scission of its Ru–CO bond didn't keep their bonds as DFT relaxed them."], "whole_molecule": {"held_by": "no bond or hydrogen bond, going by distances", "shortest_distances_Å": {"its H to an inhibitor's H": 2.11}, "height_of_its_Ru_above_the_undisturbed_layer's_highest_heavy_atom_Å": 3.3, "bader_charge_of_the_bound_molecule_e": -0.01, "binding_energy_eV": {"r²SCAN+rVV10": -0.46, "rev-vdW-DF2": -0.37, "optB88-vdW": -0.57, "spread": "0.20 eV (43%)"}, "vibrations": "estimated", "desorption": {"log10_rate_constant_per_second": {"r²SCAN+rVV10": ["at once", "at once", "at once"], "rev-vdW-DF2": ["at once", "at once", "at once"], "optB88-vdW": [12.6, "at once", "at once"]}}}}, "Si₃N₄": "It isn't given here, since this layer isn't shown to stay at any of these temperatures, by any of the methods."}, "comparison": {"about": "These are calculated steps on ideal slabs, and no forecast of whether or where a film grows, even where the methods agree. A rule that we built on such steps called 22 of 50 published cases of selective deposition rightly (44%), where always saying “no selectivity” gets 25. What follows comes from the same states as the rates above. The precursor's uptake is how often an empty site gains it for at least a second. Where the bound molecule stays that long, every collision is assumed to count, less any that a calculated saddle before that state turns back. Otherwise it's the collisions times the chance of its likeliest reaction that leaves its central atom there. It has a range where a product can fall back or carry that atom off, or where the whole molecule, if it ignored its neighbours, would fill most sites but leaves within a second, as the further step that uses that state up takes a second or no time. Where r²SCAN+rVV10 has a by-product leave within that second, its calculated exit is the further step, and gives no range. By our own criterion the inhibitor stays where a lone molecule takes the layer's form within 100 s at 100 Pa, and then can't return to the gas within a second. A form that loses an H to a metal, or an acidic one to a bare metallic nitride's N or a metal's adsorbed O (whose hop to the metal is assumed), stays instead unless it's over 0.2 eV uphill in free energy, with that H adsorbed or gone as H₂ at 0.1 Pa, and always where we lack the H's energy. The layer is then taken to be complete, unless heat removes one of its molecules, or takes one over the top of a scission on a metal (other than a β hydrogen's), within a second, which may only thin it, and the precursor then has no rate. Nor has it where a form that wouldn't last crosses such a top, or loses one of two fragments other than H, sooner than it returns to the gas. Otherwise, where no form stays the surface is taken to be clean, though a few molecules may still break there, and where only another form does, whose layer wasn't calculated, the precursor has no rate. A layer is full by our own cut-off on what a further molecule gains, and a missing molecule's site is as it was before the inhibitor came. Further bonds, cross-links and reactions of a molecule's leftover ligands are left out, and only a few sorts of loss were searched. A form that has given off a by-product is assumed not to return, though on a hydroxylated oxide it might, by taking a neighbouring OH's proton.", "the_inhibitor's_fate": {"TiN(100)": {"note": "These leave out its decomposition, which has no calculated rate.", "r²SCAN+rVV10": ["stays unless it decomposes", "stays unless it decomposes", "stays unless it decomposes"], "rev-vdW-DF2": ["stays unless it decomposes", "stays unless it decomposes", "stays unless it decomposes"], "optB88-vdW": ["stays unless it decomposes", "stays unless it decomposes", "stays unless it decomposes"]}, "Si₃N₄": {"r²SCAN+rVV10": ["reacts too slowly to stay", "reacts too slowly to stay", "reacts too slowly to stay"], "rev-vdW-DF2": ["reacts too slowly to stay", "reacts too slowly to stay", "reacts too slowly to stay"], "optB88-vdW": ["reacts too slowly to stay", "reacts too slowly to stay", "reacts too slowly to stay"], "HSE06-D3(BJ)": ["reacts too slowly to stay", "reacts too slowly to stay", "reacts too slowly to stay"], "ωB97M-V": ["reacts too slowly to stay", "reacts too slowly to stay", "reacts too slowly to stay"]}}, "log10_of_the_precursor's_uptake_on_TiN(100)_over_that_on_Si₃N₄": {"without the inhibitor": {"r²SCAN+rVV10": [14.9, "11.8 to 13.5", "9.8 to 11.9"], "rev-vdW-DF2": ["9.7 to 14.7", "7.6 to 11.5", "6.2 to 9.3"], "optB88-vdW": ["10.3 to 13.2", "8.1 to 11.3", "6.6 to 9.5"], "spread": [5.2, 4.2, 3.6]}}, "at_250_C": {"the inhibitor": "By r²SCAN+rVV10, on TiN(100) the inhibitor stays unless it decomposes, and on Si₃N₄ it reacts too slowly to stay. On TiN(100) the layer's form lasts only if the H that it loses is carried off. On TiN(100) no rate is given for the layer's loss by heat. On Si₃N₄ the inhibitor would react in about 10^4.3 s, so a longer dose or a slightly lower barrier would leave some of it. On Si₃N₄ the inhibitor's own barrier is rough, as its top is no saddle.", "without the inhibitor": "By r²SCAN+rVV10, on TiN(100) the precursor is taken up by reacting (Ru(chd)(CO)₃ → C₉H₇O₃Ru* + H*, by C–H scission, on the face's metal atoms), at about 10^2 s⁻¹, or at about 10^4 s⁻¹ if the product of another path (Ru(chd)(CO)₃ → Ru(chd)(CO)₂* + CO*), which can fall back, is used up at once. On TiN(100) part of that reaction's way has no calculated top, so the rate may be too high. On TiN(100) that holds only if the H that it loses doesn't return. On Si₃N₄ the precursor is taken up by reacting (Ru(chd)(CO)₃ → Ru(chd)(CO)₂* + CO), at about 10^-9 s⁻¹. Its calculated uptake is at least tenfold faster on TiN(100) by all 3 methods."}}, "run_times": {"about": "Measured hours of all the calculations that this pair draws on, most of which other records share. A card is a GPU.", "programs": ["dft", "dft", "PET-MAD-S 1.6.0", "dft-python", "simple-dftd3 1.7"], "r²SCAN+rVV10": {"core_hours": 2327.51, "card_hours": 1.07}, "rev-vdW-DF2": {"core_hours": 175.48}, "optB88-vdW": {"core_hours": 237.77}, "HSE06-D3(BJ)": {"core_hours": 1.15, "card_hours": 0.16}, "ωB97M-V": {"core_hours": 2.92, "card_hours": 0.27}, "searches, and other runs": {"core_hours": 839.76, "card_hours": 0.31}}}